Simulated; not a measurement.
{"formula": "CsLiSnBr6", "space_group": "P312", "property": "spin–orbit splittings at the band edges", "method": {"name": "r²SCAN with spin–orbit coupling", "program": "dft", "known_error": "In our tests on 11 semiconductors with no atom heavier than tellurium, r²SCAN's split-off energies were typically 5% under the measured ones (in Carrier and Wei, arXiv:cond-mat/0403409), while its gaps are usually too narrow, and its spin splittings have had only one test against measurement (Sakano et al., arXiv:1205.3005)."}, "notes": ["The bands, and so the gap, were made self-consistent with spin–orbit coupling, with no atom moved.", "Coordinates of k are in the reciprocal axes of the conventional cell.", "The remaining notes are on the crystal's structure and ground state.", "The gap of a halide in r²SCAN+rVV10 is typically 25 to 35% too narrow, by our tests."], "structure": {"cell": {"a": 6.845, "c": 8.153}, "sites": [["Cs", "1a", 0, 0, 0], ["Li", "1d", "1/3", "2/3", 0.5], ["Sn", "1f", "2/3", "1/3", 0.5], ["Br", "6l", 0.3662, 0.0091, 0.6856]], "relaxed_in": "r²SCAN+rVV10", "starting_structure": "a calculated one from the Alexandria database"}, "values": {"r²SCAN_gap_without_the_coupling_eV": 2.45, "r²SCAN_gap_with_the_coupling_eV": 2.37, "valence_top_at": "near k = (0, 0, 0.17)", "conduction_bottom_at": "Γ", "valence_spin_splitting_meV": 10, "valence_spin_splitting_coefficient_α_eV_Å": "under 0.05", "conduction_spin_splitting_meV": 0, "conduction_spin_splitting_coefficient_α_eV_Å": "under 0.05"}, "ground_state": {"method": "r²SCAN+rVV10", "program": "dft", "energy_above_hull_meV_per_atom": 74, "magnetic_order": "none"}, "notes_on_the_results": {"notes": ["Without the coupling, neither edge is a threefold level that lies clear of the other bands, so no split-off energy is given.", "Spins at the valence edge: the band's two branches lie 9.9 meV apart. The edge lies 0.128 Å⁻¹ from Γ, where time reversal makes them meet, and 1.1 meV higher than the band there. Near Γ they have no splitting that is linear in k, or one with a coefficient under 0.05 eV Å. The fit gives about 0.046, which is too small to be resolved here.", "Spins at the conduction edge: the band's two branches lie within 1 meV of each other. Near Γ they have no splitting that is linear in k, or one with a coefficient under 0.05 eV Å. The fit gives about 0.031, which is too small to be resolved here."]}, "run_times": {"this_property": ["r²SCAN single point, 2 runs (9 atoms): 13 s (48 k-points) and 17 s (150 k-points) on 4 vCPUs (Intel Xeon).", "r²SCAN single point with band energies, 3 runs (9 atoms, 48 k-points): from 16 s (bands at 12 k-points) to 25 s (bands at 28 k-points) on 4 vCPUs (Intel Xeon), summing to 61 s.", "r²SCAN+SOC single point with band energies (9 atoms, 48 k-points, with a search for the band edges over many further k-points): 30 s on 16 vCPUs (Intel Xeon).", "Together these used 14 vCPU-minutes."]}}